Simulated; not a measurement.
{"formula": "SrCa2Ag", "space_group": "Cmcm", "property": "phonon-limited electrical resistivity", "method": {"name": "An attempt at harmonic phonons and their coupling to each spin's electrons by linear response in PBEsol, without spin–orbit coupling", "program": "dft", "known_error": "It leaves out magnons and disorder of the spins, and in our tests it gave 0.24 to 0.79 times the measured resistivities of seven magnets that are ordered at 300 K, and Fe's current a polarisation of 21%, against 77% measured in a film (arXiv:2412.20531)."}, "notes": ["It's in PBEsol since we don't run r²SCAN's linear response on magnets."], "caution": "The crystal's structure or ground state is in some doubt; see the notes after the results.", "values": {"resistivity_300K_microohm_cm": null}, "structure": {"cell": {"a": 4.431, "b": 13.34, "c": 10.012}, "sites": [["Sr", "4c", 0, 0.068, 0.25], ["Ca", "8f", 0, 0.3514, 0.0629], ["Ag", "4c", 0, 0.7563, 0.25]], "relaxed_in": "r²SCAN", "starting_structure": "a calculated one from the Alexandria database"}, "ground_state": {"method": "r²SCAN", "program": "dft", "energy_above_hull_meV_per_atom": 14, "magnetic_order": "ferromagnetic", "kind_of_order_is_decided_in_this_method": false}, "notes_on_the_results": {"notes": ["No value is given. PBEsol loses its moments, so the response would be of another state than the ground state's. Either state may be the real one.", "The remaining notes are on the crystal's structure and ground state.", "The magnetic order is undecided, since the lowest states are too close to rank with confidence. DFT often gives a metal weak moments that the real one lacks, so this one's may not be real."]}, "run_times": {"this_property": ["PBEsol single point, 3 runs (8 atoms): from 9 s (45 k-points, spin-polarised) to 34 s (324 k-points, spin-polarised) on 4 vCPUs, summing to 71 s.", "PBEsol relaxation (8 atoms, 144 k-points, 6 steps): 14 s on 4 vCPUs (AMD EPYC 9R45).", "Together these used 5.7 vCPU-minutes."]}}